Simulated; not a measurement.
{"material": "amorphous SiO₂/largely crystalline HfO₂ with an oxide layer of Cs", "family": "dipole layers between amorphous silica and largely crystalline hafnia", "design": {"dopant": "Cs", "codopant": null, "share": 50}, "added_cations_1e14_per_cm2": {"Cs": 7.26}, "method": "Learned potentials made this structure. NEP89 quenched the two films, and PET-MAD relaxed them, and then, with every mass set to 25 u, melted the middle of the stack at 5000 K, held it at 3200 K for 4.5 ps, cooled it to 1400 K in 9 ps and then to 100 K, and relaxed it. r²SCAN at 500 eV (PAW, Γ point, dipole correction) then relaxed it for up to 12 steps, towards 0.12 eV/Å. Atoms tagged 0 stayed where the potentials put them, and those tagged 2 moved as one body. The undoped stacks' and crystalline oxides' values were calculated beforehand in the DFT code, with the same PAW files. A threshold shift is the vacuum step of a blank, which is the same stack with a layer of HfO₂, less this stack's.", "check_against_measurements": "This method missed its check: for six elements, differences between mean shifts were 0.32 V off, where 0.25 was allowed and predicting no change gives 0.44. That supports a large change's direction, and not its size. The other quantities are unchecked. No measured shift was compared for Cs.", "limits": "There is no silicon channel, gate metal or fixed charge, and the layer was put at the interface by hand. The potentials have no explicit long-range electrostatics. PET-MAD's energies favour large dipoles more than r²SCAN's do, so it probably exaggerates differences between layers. The slab's free faces can set its gap. The melt's height is fixed by an assumed volume for each oxide, which the added thickness mostly repeats.", "note": "This is one small glass. Its step scatters from glass to glass by 0.6 to 1.2 V, depending on the layer, so only the mean of many is a prediction. A state's shares are as the DFT code divides it among the atoms, and another division would give other shares.", "zero_of_the_shifts": "The blank only adds HfO₂ to HfO₂, which should shift nothing, yet its vacuum step lies 0.26 ± 0.05 V from that of the stack with no layer, for an unknown cause. So the zero of these shifts is unsure by about that much, and those from the blank were mostly more negative than the measured ones.", "threshold_shift_of_all_cells_V": {"mean": -2.41, "standard_error": 0.131, "cells": 118, "mean_from_the_stack_with_no_layer": -2.133}, "r2SCAN": {"vacuum_step_hafnia_less_silica_eV": 0.278, "slab_gap_eV": 3.219, "highest_filled_state_shares": {"O": 0.93, "Si": 0.0, "Hf": 0.05, "Cs": 0.01}, "lowest_empty_state_shares": {"O": 0.52, "Si": 0.1, "Hf": 0.12, "Cs": 0.25}, "threshold_shift_V": -1.896, "largest_force_left_eV_per_angstrom": 0.101, "dopants": {"Cs": {"effective_coordination_number": 5.46, "oxygen_bond_angstrom": 3.062, "share_of_its_oxygens_on_Si": 0.55, "share_of_its_oxygens_on_Hf": 0.55}}, "Si_O_Si_bridges": 45, "oxygens_on_one_Si": 6, "O_O_bonds": 0}, "structure_from_the_learned_potentials": {"cell_angstrom": [10.5, 10.5, 30.0], "elements": "O O O O Si O Si O O O O O Si O O Si Si Si O Si Si O O O Si O Si O O Si O O O Si O O O O O Si Si O O Si O O O O O Si Si O O O O O O Si Si O Si O O O Si Si O O Si O O Si O O Hf Hf O O O O O O O O O Hf Hf O Hf O Hf Hf Hf Hf O O Hf O Hf O O O O O O O O Hf Hf O Hf Hf Hf O O O Hf O O O O O O Hf O Hf O O O O O O Hf Hf O O O Hf O O O O Hf Hf O Cs O Cs Cs O Cs Cs Cs Cs Cs O", "tags": "101100001101111010111001000011101101111100010001011101000000111001010010112112121122211212111222212212111212222211222221211211111212212111122212111111111111", "positions_angstrom": [[2.426, 10.288, 10.968], [8.443, 6.073, 7.576], [5.074, 3.819, 10.816], [3.616, 7.948, 10.437], [9.724, 2.888, 8.058], [2.887, 0.908, 7.762], [4.263, 3.494, 6.73], [10.034, 6.24, 5.566], [0.702, 8.837, 9.959], [0.665, 3.31, 13.578], [4.219, 4.968, 6.063], [9.002, 6.138, 10.379], [3.596, 1.793, 8.978], [5.453, 6.218, 9.775], [3.028, 5.324, 10.21], [7.697, 0.242, 5.588], [2.278, 2.986, 13.724], [8.454, 5.959, 5.943], [7.304, 1.064, 11.035], [3.414, 3.851, 10.87], [6.202, 4.935, 10.41], [3.634, 6.554, 7.925], [2.22, 6.694, 5.761], [9.174, 2.622, 11.878], [1.938, 1.7, 6.676], [7.77, 4.581, 5.353], [6.352, 8.117, 5.847], [4.83, 7.526, 5.703], [6.933, 5.336, 11.803], [5.99, 0.29, 10.397], [7.343, 4.453, 9.354], [3.028, 2.708, 5.974], [8.916, 8.855, 8.753], [8.717, 5.32, 8.997], [8.655, 2.882, 6.87], [9.022, 2.007, 9.216], [3.278, 8.901, 13.024], [2.935, 3.847, 12.402], [10.064, 0.448, 10.841], [9.556, 3.391, 13.298], [7.491, 9.409, 8.23], [9.236, 10.458, 5.144], [0.541, 7.594, 7.661], [0.816, 9.976, 11.127], [6.641, 9.567, 5.115], [3.904, 3.24, 8.322], [10.012, 4.357, 8.692], [6.615, 9.617, 9.539], [6.643, 8.289, 7.43], [3.894, 6.576, 9.538], [8.881, 1.556, 10.741], [5.053, 10.08, 11.521], [7.672, 0.173, 7.222], [8.504, 7.404, 12.747], [0.144, 10.117, 7.429], [0.609, 8.67, 5.26], [5.844, 3.1, 6.559], [0.024, 8.908, 8.509], [0.727, 7.261, 6.061], [7.322, 1.73, 5.035], [8.426, 6.054, 11.972], [9.318, 4.964, 12.836], [2.809, 2.443, 10.267], [1.306, 0.767, 5.504], [0.179, 10.134, 5.798], [3.621, 9.26, 11.488], [0.671, 2.4, 7.477], [8.653, 2.91, 14.492], [3.73, 6.478, 6.327], [7.495, 7.1, 5.301], [4.992, 1.14, 9.458], [7.357, 3.101, 5.942], [8.947, 3.867, 19.162], [10.378, 7.036, 19.203], [7.406, 7.122, 24.537], [8.899, 5.764, 19.725], [5.205, 0.0, 19.049], [8.554, 1.873, 24.964], [0.244, 10.428, 18.971], [8.88, 3.624, 23.152], [9.781, 1.884, 21.354], [10.011, 5.48, 21.332], [3.304, 5.369, 24.962], [0.907, 3.62, 22.959], [0.868, 8.872, 24.917], [0.971, 0.492, 20.769], [6.121, 0.344, 20.734], [8.556, 8.871, 24.965], [3.308, 3.358, 20.85], [6.155, 3.625, 22.952], [0.964, 9.55, 17.066], [1.841, 10.042, 14.121], [1.037, 6.892, 20.893], [7.407, 3.622, 24.538], [3.31, 8.876, 24.961], [6.114, 8.874, 24.906], [4.746, 8.875, 23.431], [1.88, 2.171, 20.289], [9.998, 8.873, 23.442], [3.309, 1.873, 24.96], [4.694, 5.461, 21.294], [3.626, 3.622, 23.144], [9.523, 8.907, 17.341], [2.84, 9.451, 17.705], [3.968, 3.841, 19.085], [3.63, 7.123, 23.152], [1.417, 8.502, 15.341], [4.746, 1.874, 23.431], [7.41, 0.121, 24.538], [0.865, 1.874, 24.919], [9.997, 1.874, 23.444], [2.159, 3.621, 24.541], [3.821, 9.077, 19.412], [10.361, 8.817, 21.196], [8.879, 7.126, 23.146], [6.109, 5.373, 24.909], [2.159, 7.122, 24.542], [6.156, 7.121, 22.95], [0.908, 7.125, 22.958], [4.96, 7.161, 19.055], [3.629, 0.125, 23.145], [2.429, 5.845, 17.47], [2.645, 10.045, 20.633], [2.164, 0.122, 24.543], [1.055, 0.522, 15.778], [6.036, 6.869, 20.787], [2.092, 5.133, 20.572], [4.618, 1.862, 21.372], [7.851, 10.087, 20.068], [0.862, 5.377, 24.91], [6.986, 2.091, 20.262], [8.552, 5.375, 24.961], [4.743, 5.372, 23.433], [3.392, 5.802, 19.072], [6.113, 1.875, 24.905], [5.207, 8.807, 21.217], [7.39, 5.198, 20.928], [8.278, 3.23, 20.983], [7.736, 7.408, 19.586], [8.882, 0.122, 23.152], [0.908, 0.122, 22.962], [6.157, 0.122, 22.952], [9.242, 8.918, 19.385], [9.993, 5.376, 23.437], [0.563, 9.56, 12.67], [8.181, 1.452, 17.585], [2.985, 3.594, 14.991], [3.879, 6.725, 15.388], [9.737, 6.431, 15.705], [2.546, 7.542, 19.88], [1.246, 6.533, 12.295], [0.987, 3.375, 17.454], [4.113, 1.733, 17.119], [8.277, 9.923, 13.739], [5.853, 2.962, 13.597], [2.534, 1.379, 13.545]]}, "structure_after_r2SCAN": {"cell_angstrom": [10.5, 10.5, 30.0], "elements": "O O O O Si O Si O O O O O Si O O Si Si Si O Si Si O O O Si O Si O O Si O O O Si O O O O O Si Si O O Si O O O O O Si Si O O O O O O Si Si O Si O O O Si Si O O Si O O Si O O Hf Hf O O O O O O O O O Hf Hf O Hf O Hf Hf Hf Hf O O Hf O Hf O O O O O O O O Hf Hf O Hf Hf Hf O O O Hf O O O O O O Hf O Hf O O O O O O Hf Hf O O O Hf O O O O Hf Hf O Cs O Cs Cs O Cs Cs Cs Cs Cs O", "tags": "101100001101111010111001000011101101111100010001011101000000111001010010112112121122211212111222212212111212222211222221211211111212212111122212111111111111", "positions_angstrom": [[2.45, 10.282, 10.903], [8.443, 6.073, 7.576], [5.116, 3.806, 10.805], [3.658, 7.966, 10.357], [9.724, 2.888, 8.058], [2.887, 0.908, 7.762], [4.263, 3.494, 6.73], [10.034, 6.24, 5.566], [0.701, 8.838, 9.947], [0.715, 3.292, 13.488], [4.219, 4.968, 6.063], [9.014, 6.159, 10.347], [3.606, 1.791, 8.98], [5.486, 6.201, 9.749], [3.07, 5.32, 10.207], [7.697, 0.242, 5.588], [2.321, 2.943, 13.672], [8.454, 5.959, 5.943], [7.323, 1.087, 11.0], [3.46, 3.852, 10.872], [6.236, 4.928, 10.407], [3.634, 6.554, 7.925], [2.22, 6.694, 5.761], [9.186, 2.646, 11.847], [1.938, 1.7, 6.676], [7.77, 4.581, 5.353], [6.352, 8.117, 5.847], [4.83, 7.526, 5.703], [6.97, 5.341, 11.789], [6.014, 0.314, 10.381], [7.363, 4.439, 9.34], [3.028, 2.708, 5.974], [8.915, 8.845, 8.73], [8.722, 5.321, 8.996], [8.655, 2.882, 6.87], [9.02, 2.007, 9.2], [3.35, 8.857, 12.934], [2.993, 3.858, 12.397], [10.118, 0.489, 10.792], [9.606, 3.417, 13.25], [7.491, 9.409, 8.23], [9.236, 10.458, 5.144], [0.541, 7.594, 7.661], [0.836, 9.989, 11.097], [6.641, 9.567, 5.115], [3.904, 3.24, 8.322], [10.012, 4.357, 8.692], [6.622, 9.627, 9.53], [6.643, 8.289, 7.43], [3.927, 6.566, 9.529], [8.902, 1.562, 10.734], [5.062, 10.106, 11.477], [7.672, 0.173, 7.222], [8.508, 7.439, 12.674], [0.144, 10.117, 7.429], [0.609, 8.67, 5.26], [5.844, 3.1, 6.559], [0.024, 8.908, 8.509], [0.727, 7.261, 6.061], [7.322, 1.73, 5.035], [8.464, 6.069, 11.946], [9.388, 4.987, 12.773], [2.837, 2.449, 10.266], [1.306, 0.767, 5.504], [0.179, 10.134, 5.798], [3.657, 9.263, 11.414], [0.671, 2.4, 7.477], [8.719, 2.956, 14.464], [3.73, 6.478, 6.327], [7.495, 7.1, 5.301], [5.016, 1.146, 9.416], [7.357, 3.101, 5.942], [9.128, 3.645, 18.915], [10.584, 6.795, 18.958], [7.653, 6.876, 24.28], [9.093, 5.531, 19.489], [5.428, -0.239, 18.787], [8.8, 1.626, 24.708], [0.452, 10.214, 18.747], [9.127, 3.377, 22.895], [10.01, 1.646, 21.092], [10.229, 5.227, 21.07], [3.55, 5.122, 24.706], [1.153, 3.373, 22.702], [1.114, 8.625, 24.661], [1.201, 0.239, 20.563], [6.326, 0.116, 20.49], [8.802, 8.624, 24.708], [3.538, 3.125, 20.64], [6.401, 3.378, 22.696], [1.143, 9.379, 16.924], [1.934, 9.996, 14.024], [1.255, 6.639, 20.639], [7.653, 3.376, 24.282], [3.556, 8.629, 24.705], [6.36, 8.627, 24.65], [4.992, 8.628, 23.175], [2.123, 1.916, 20.096], [10.244, 8.626, 23.186], [3.555, 1.626, 24.704], [4.918, 5.223, 21.022], [3.872, 3.376, 22.887], [9.72, 8.678, 17.105], [3.06, 9.188, 17.444], [4.166, 3.584, 18.848], [3.876, 6.876, 22.895], [1.554, 8.385, 15.14], [4.992, 1.628, 23.175], [7.656, -0.125, 24.282], [1.111, 1.627, 24.663], [10.244, 1.627, 23.187], [2.406, 3.374, 24.285], [4.053, 8.826, 19.165], [10.588, 8.589, 20.94], [9.125, 6.879, 22.89], [6.356, 5.127, 24.652], [2.406, 6.876, 24.286], [6.402, 6.874, 22.694], [1.155, 6.879, 22.701], [5.192, 6.909, 18.776], [3.876, -0.121, 22.888], [2.619, 5.635, 17.263], [2.872, 9.808, 20.354], [2.41, -0.124, 24.287], [1.171, 0.401, 15.687], [6.259, 6.632, 20.541], [2.311, 4.883, 20.334], [4.852, 1.615, 21.11], [8.057, 9.872, 19.789], [1.108, 5.13, 24.654], [7.228, 1.853, 20.036], [8.798, 5.129, 24.705], [4.989, 5.126, 23.177], [3.621, 5.555, 18.849], [6.36, 1.629, 24.649], [5.429, 8.572, 20.951], [7.61, 4.974, 20.702], [8.505, 2.999, 20.769], [7.945, 7.19, 19.362], [9.128, -0.124, 22.896], [1.154, -0.125, 22.706], [6.403, -0.125, 22.695], [9.437, 8.69, 19.159], [10.24, 5.129, 23.181], [0.591, 9.552, 12.623], [8.324, 1.31, 17.401], [3.028, 3.491, 14.962], [4.114, 6.747, 15.324], [10.406, 6.023, 15.862], [2.788, 7.292, 19.664], [1.311, 6.536, 12.353], [1.23, 3.036, 17.54], [4.348, 1.516, 16.921], [8.504, 9.67, 14.149], [5.924, 3.064, 13.697], [2.571, 1.348, 13.414]]}, "run_times": ["melt and quench of 2 cells with the learned potential PET-MAD, 64 runs (156 atoms): 2,062 to 5,764 s each on 4 vCPUs (AMD EPYC, Intel Xeon).", "r²SCAN relaxation, 125 runs (156 atoms): 145 to 1,074 s each on 16 vCPUs (AMD EPYC, Intel Xeon).", "HSE06 single point, 4 runs (156 atoms): 440 to 993 s each on 16 vCPUs (AMD EPYC, Intel Xeon)."]}